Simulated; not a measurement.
{"formula": "Bi2Te3", "space_group": "R-3m", "property": "a dopant's or impurity's charge states, levels and formation energy", "of": {"defect": "Y on Bi's site"}, "series": ["Guests on Bi's site in Bi2Te3 (R-3m)", "Y on Bi's site in different crystals"], "results": {"r²SCAN+rVV10": {"method": {"name": "r²SCAN+rVV10 supercell at one k-point, searched from several starting structures in PBEsol, corrected for its size, and set against HSE06's band edges, with the energies of the states that are stable or nearly so from a larger supercell of 95 atoms at four k-points", "program": "VASP 6.6.1 for the supercells and the alignment of the band edges, and our DFT code for the host's permittivities, gap in HSE06 and competing phases, with our own scripts for the search, the relaxations and the size correction", "known_error": "As it's run here, against 16 measured levels of s and p elements on a site (12 in Si or Ge), this method was 0.09 eV off on average, or 7% of the gap (34% at worst), where guessing mid-gap is 31% off. That passed our mark. It gave no value for 2 more. For impurities of all sorts it missed our pass mark in Ge, since it lacked over a fifth of the levels and it often mistook the change from one guest to another: 29 levels were 24% of the gap off on average, and mostly too high. The tests of the method as it's run here weren't blind: the calculation, and our rules for which values count, were refined after results on those cases had been seen, though nothing was fitted to them. Formation energies were checked only for 8 interstitial 3d metals in Si, and were 0.43 eV (16%) from measured ones on average, and mostly too low.", "formation_energies": "They are VASP's, all lowered by 0.02 eV, which is our DFT code's difference from it on single points at a charge of 0, each with its own elements. That is because VASP's PAW files here are lighter."}, "values": {"host_band_gap_in_HSE06_eV": 0.84, "stable_charges": [0], "transition_levels": [], "formation_energy_with_fermi_level_at_valence_band_top_eV": {"0": 0.2}, "formation_energy_with_fermi_level_in_mid_gap_eV": 0.2, "growth_for_these_energies": {"favours_the_defect": "most", "chemical_potentials_from_elements_at_0_K_eV": {"Y": -3.55, "Bi": 0.0}, "in_equilibrium_with": ["solid Y₂Te₃ from the Materials Project"]}}, "bader_charges": {"method": "Bader's partition of r²SCAN+rVV10's density in our DFT code, on VASP's structures and spins, in units of e. They are usually much smaller than formal charges.", "by_the_cell's_charge": {"0": {"guest": 1.86, "atom_that_it_replaces": 0.74, "nearest_neighbours": [{"element": "Te", "count": 6, "mean_charge": -0.73, "in_the_perfect_crystal": -0.54}]}}}, "second_code": {"method": "Our DFT code repeated the stable states in r²SCAN+rVV10 as single points on VASP's structures and spins, with its own PAW files and its own energies of the elements. It then searched each for a lower electronic state, with the spin free and the atoms held. The structures, the band edges, any change in a larger supercell and any hydrogen-like estimate are taken from the first calculation, so those aren't checked.", "formation_energy_from_the_elements_in_mid_gap": {"VASP_eV": -3.33, "dft_eV": -3.35, "difference_as_percent": -0.6}, "search_by_charge": {"0": "It found no state more than 0.05 eV lower."}}}, "HSE06": {"method": {"name": "HSE06 supercell at one k-point, with the atoms relaxed from where r²SCAN+rVV10 left them after a search in PBEsol, and corrected for its size, with r²SCAN+rVV10's changes of energy in a larger supercell of 95 atoms at four k-points", "program": "Our DFT code, after the semilocal runs in VASP 6.6.1, with our own scripts for the search, the relaxations and the size correction", "known_error": "As it's run here, against 18 measured levels of s and p elements on a site (13 in Si or Ge), this method was 0.08 eV off on average, or 9% of the gap (36% at worst), and mostly too high, where guessing mid-gap is 32% off. That passed our mark. For impurities of all sorts it missed our pass mark in Ge, since it lacked over a fifth of the levels and it often mistook the change from one guest to another: 30 levels were 24% of the gap off on average, and mostly too high. The tests of the method as it's run here weren't blind: the calculation, and our rules for which values count, were refined after results on those cases had been seen, though nothing was fitted to them."}, "values": {"host_band_gap_eV": 0.86, "stable_charges": [0], "transition_levels": []}}, "DD-RSH-CAM": {"method": {"name": "DD-RSH-CAM supercell at one k-point, with the atoms relaxed from where r²SCAN+rVV10 left them after a search in PBEsol, and corrected for its size, with r²SCAN+rVV10's changes of energy in a larger supercell of 95 atoms at four k-points", "program": "Our DFT code, after the semilocal runs in VASP 6.6.1, with our own scripts for the search, the relaxations and the size correction", "known_error": "As it's run here, against 16 measured levels of s and p elements on a site (13 in Si or Ge), this method was 0.10 eV off on average, or 10% of the gap (42% at worst), and mostly too high, where guessing mid-gap is 31% off. That passed our mark. It gave no value for 2 more. For impurities of all sorts it missed our pass mark in Ge, since it lacked over a fifth of the levels and it often mistook the change from one guest to another: 30 levels were 23% of the gap off on average, and mostly too high. The tests of the method as it's run here weren't blind: the calculation, and our rules for which values count, were refined after results on those cases had been seen, though nothing was fitted to them."}, "values": {"host_band_gap_eV": 0.7, "stable_charges": [0], "transition_levels": []}}}, "formation_energy_from_the_elements_in_mid_gap": {"about": "The guest comes from its element at 0 K, and any atom that it replaces returns to its own, so no compound limits their chemical potentials. The Fermi level is in the middle of HSE06's gap, and each method has its own lowest charge there. The elements have r²SCAN's structures and magnetic orders in each method, but for weak moments and moves worth under 0.05 eV, and any change that r²SCAN found in a larger supercell is added in each. Unless it's noted otherwise, the r²SCAN and rev-vdW-DF2 values are VASP's, shifted by our DFT code's difference from it on single points in r²SCAN. The HSE06 value comes from the same code and supercells as its levels, with no dispersion forces. The rev-vdW-DF2 value comes from single points in VASP on r²SCAN's structures and spins, at each charge within 0.5 eV of the lowest in r²SCAN. HSE06's and rev-vdW-DF2's formation energies haven't been checked against measurements. HSE06's value rests on elemental Y, and a hybrid is poorly suited to a metal with partly filled d bands.", "r²SCAN+rVV10": {"program": "VASP, shifted towards our DFT code", "charge": 0, "energy_eV": -3.35}, "HSE06": {"program": "our DFT code", "charge": 0, "energy_eV": -3.46, "by_charge_with_fermi_level_at_valence_band_top_eV": {"0": -3.46}}, "rev-vdW-DF2": {"program": "VASP, shifted towards our DFT code", "charge": 0, "energy_eV": -2.8}, "agreement": {"on_the_sign": "they agree", "spread_eV": 0.66, "spread_as_percent_of_the_mean_size": 21}}, "explaining_quantities": {"about": "These are for the first supercell, and the charges that came out stable, except those whose energy is only an estimate. Each functional relaxes from the last one's structure, and stops once it's predicted to gain under 8 meV more (16 in r²SCAN, after its first step), so distances may be a few hundredths of an Å off its own minimum, or still the last one's. One k-point can split bonds that should be equal, by as much as 6% for a soft centre in a narrow gap, and so a splitting of that size doesn't show a real distortion. A guest's move off its site may be false too. Orbitals are Kohn–Sham ones at the supercell's one k-point, which misses the band edges, and count from that functional's own valence-band top with no correction for the cell's charge, so they aren't transition levels. The nearest atoms needn't all be bonded.", "host_band_edges_on_r²SCAN+rVV10's_structure_with_the_mean_potentials_aligned": {"r²SCAN+rVV10": {"valence_band_top_eV": 0.0, "conduction_band_bottom_eV": 0.66}, "HSE06": {"valence_band_top_eV": -0.18, "conduction_band_bottom_eV": 0.66}}, "host_static_permittivity_in_r²SCAN_principal_values": [23.5, 102.9, 102.9], "r²SCAN+rVV10": {"moments_and_shares": "within VASP's atomic spheres", "nearest_atoms_of_the_replaced_atom_Å": {"Te": [3.05, 3.08, 3.11, 3.25, 3.27, 3.28]}, "by_charge": {"0": {"nearest_atoms_Å": {"Te": [3.1, 3.1, 3.11, 3.12, 3.12, 3.13]}, "guest_off_its_site_Å": 0.16, "largest_move_of_a_host_atom_Å": 0.11, "the_cell's_moment_μB": 0, "highest_filled_orbital": {"eV": -0.31, "percent_on_the_guest": 1}, "lowest_empty_orbital": {"eV": 1.17, "percent_on_the_guest": 1}}}}, "HSE06": {"moments_and_shares": "Hirshfeld's and Voronoi's, in our DFT code", "nearest_atoms_of_the_replaced_atom_Å": {"Te": [3.05, 3.07, 3.09, 3.25, 3.27, 3.27]}, "by_charge": {"0": {"nearest_atoms_Å": {"Te": [3.09, 3.09, 3.11, 3.11, 3.11, 3.12]}, "guest_off_its_site_Å": 0.17, "largest_move_of_a_host_atom_Å": 0.13, "the_cell's_moment_μB": 0, "highest_filled_orbital": {"eV": -0.3, "percent_on_the_guest": 1}, "lowest_empty_orbital": {"eV": 1.46, "percent_on_the_guest": 1}}}}, "DD-RSH-CAM": {"moments_and_shares": "Hirshfeld's and Voronoi's, in our DFT code", "nearest_atoms_of_the_replaced_atom_Å": {"Te": [3.05, 3.08, 3.11, 3.25, 3.27, 3.28]}, "by_charge": {"0": {"nearest_atoms_Å": {"Te": [3.08, 3.08, 3.1, 3.11, 3.11, 3.12]}, "guest_off_its_site_Å": 0.17, "largest_move_of_a_host_atom_Å": 0.15, "the_cell's_moment_μB": 0, "highest_filled_orbital": {"eV": -0.34, "percent_on_the_guest": 1}, "lowest_empty_orbital": {"eV": 1.27, "percent_on_the_guest": 1}}}}}, "structure": {"host": {"relaxed_in": "r²SCAN+rVV10", "relaxed_by": "our DFT code", "cell": {"a": 4.395, "c": 31.38}, "sites": [["Bi", "6c", 0, 0, 0.3984], ["Te", "3a", 0, 0, 0], ["Te", "6c", 0, 0, 0.2137]], "starting_structure": "a measured one from the Crystallography Open Database"}, "defect_in_r²SCAN+rVV10": {"supercell_vectors_Å": [[-10.987, 3.806, 0.0], [-2.197, 6.344, -10.46], [-2.197, -8.881, -10.46]], "the_16_nearest_atoms_from_the_guest_by_charge_Å": {"0": [["Te", 2.15, -1.28, 1.83], ["Te", -2.18, -1.29, 1.8], ["Te", -0.01, 2.46, 1.9], ["Te", -0.02, -2.48, -1.89], ["Te", -2.15, 1.26, -1.89], ["Te", 2.17, 1.3, -1.85], ["Bi", -4.38, 0.0, 0.14], ["Bi", 2.18, 3.79, 0.21], ["Bi", -2.18, 3.8, 0.2], ["Bi", 4.38, -0.01, 0.17], ["Bi", 2.2, -3.8, 0.14], ["Bi", -2.21, -3.81, 0.15], ["Bi", -2.19, -1.24, -3.99], ["Bi", 2.21, -1.27, -3.97], ["Bi", 0.0, 2.57, -3.96], ["Te", 0.02, -2.48, 4.75]]}}}, "notes": {"on all the methods": ["Charges from +2 to −2 were calculated, in a supercell of 50 atoms whose images lie 11.6 Å apart. There, at one mean-value k-point, away from Γ, VASP relaxed 37 defect structures with PBEsol, and then, with r²SCAN+rVV10, the best at each charge that the defect held. A relaxation stops, often at its first step in the second functional, once it is predicted to gain under 4 meV more in the first or 8 meV in the second (16 after its first step), and that gain is counted. One that runs out of steps may have up to 50 meV left. The size correction (after Kumagai and Oba) uses a static permittivity of 23 to 103 by axis. Of the structures in PBEsol, 4 began from random distortions, at a charge of 0. Where PBEsol left other forms near the best there, the lowest few were relaxed in r²SCAN+rVV10 too. That stage found no clearly lower state that is counted.", "An electron that might trap itself beside it wasn't sought.", "Only the nearest neighbours are listed, so longer bonds may be left out.", "Every value leaves out spin–orbit coupling, which in r²SCAN+rVV10 narrows the host's gap by 0.60 eV (88%).", "The host was relaxed with its symmetry kept. On a coarser k-mesh that both codes took, VASP's gap with the supercell's PAW files differs from our DFT code's in HSE06 by −0.060 eV (−7.1%), and in DD-RSH-CAM by −0.023 eV (−3.4%). The conduction-band bottom is set by our DFT code's gap, so depths below it from VASP's cells would change by as much against VASP's own.", "DD-RSH-CAM's share of exact exchange comes from the electronic permittivity in r²SCAN, and wasn't made self-consistent. Fitted to the screening in the random-phase approximation on r²SCAN's bands, its inverse range is 1.16 Å⁻¹.", "Spin–orbit coupling closes the host's gap in r²SCAN, or nearly does, and may invert its bands, so that gap's change may understate how far the edges move.", "The search can still miss a lower structure. In 91 settled defects of a random sample, twelve further random starting structures at each charge that they held lowered the least energy at some Fermi level by over 0.1 eV in 11, in r²SCAN's first supercell. The median of those falls was 0.4 eV (17% of the gap), and the largest 1.9 eV. Counting unstable charges too, 27 of 424 states fell by over 0.1 eV. This record's values include no such further random structures.", "To scale any error here, 0.1 eV is 12% of this crystal's gap in HSE06. The tests and other runs of ours that the methods' notes cite mostly used earlier builds of the programs."], "on r²SCAN+rVV10": ["Aligned by the mean electrostatic potential, HSE06's valence-band top lies 0.18 eV below r²SCAN+rVV10's, and its conduction-band bottom level with r²SCAN+rVV10's, whose gap is 0.66 eV with the supercell's settings. Unless it is said below, a deep level stays put while those edges move, so its depth changes by that edge's shift.", "With r²SCAN+rVV10, VASP also relaxed the states that are stable or nearly so in a larger supercell, of 95 atoms whose images lie 15.2 Å apart, and corrected them likewise. That changed their energies by −0.24 eV at 0. In that cell they and the perfect crystal were last relaxed with four k-points in place of one, which by itself changed their energies by up to 0.20 eV. The results include those changes, while the structures are the first cell's. Any other charge takes the change of the nearest one that was repeated. Counting from the valence-band top, the first cell alone gave no level in the gap. A still larger cell might move the formation energy by up to as much again, either way.", "The defect is neutral at every Fermi level, with no level in the gap. No positive state was found to be stable in the gap (though the crossing (+2/0) lies only 0.45 eV inside the valence band).", "At a charge of 0, it has 6 Te at 3.10 to 3.13 Å, where Bi had 6 Te at 3.06 to 3.26 Å.", "The chemical potentials rest on energies at 0 K in r²SCAN+rVV10, by our DFT code, of the elements, the host and any competing phases, each relaxed within its symmetry and searched for lower magnetic states in small cells. Those phases were picked from lists of known and predicted crystals by earlier calculations and learned potentials' estimates, so one may have been missed. Unmeasured cells that seem to be only the host with a little of the guest weren't counted.", "The formation energy depends only on the difference between the two chemical potentials, and other pairs may give the same."], "on HSE06": ["Our DFT code then relaxed the perfect cell and two of the defect's structures in HSE06, on the same lattice but without dispersion forces. The perfect cell's atoms moved by up to 0.03 Å, which gained 0.03 eV, and the defect's structures were given the same moves beforehand. The valence-band top and the gap of 0.86 eV are HSE06's by our DFT code for the crystal's own cell, whose atoms were relaxed likewise, but on a k-mesh and with its symmetry kept. That widened the gap by 0.02 eV.", "At each structure's end our DFT code searched for a lower electronic state, with the net spin free. The atoms were held in that search, so it can miss a state that is lower only once they have moved. For the states that count it found none more than 0.03 eV lower.", "With r²SCAN+rVV10, VASP also relaxed the states that are stable or nearly so in a larger supercell, of 95 atoms whose images lie 15.2 Å apart, and corrected them likewise. That changed their energies by −0.24 eV at 0. In that cell they and the perfect crystal were last relaxed with four k-points in place of one, which by itself changed their energies by up to 0.20 eV. HSE06 wasn't run in that cell, and its energies at those charges are given the same changes. Any other charge takes the change of the nearest one that was repeated.", "The defect is neutral at every Fermi level, with no level found in the gap. No positive state was found to be stable in the gap (though the crossing (+2/0) lies only 0.35 eV inside the valence band). No negative state was found to be stable in the gap.", "Counting from the valence-band top, the study from r²SCAN+rVV10's energies, in HSE06's gap of 0.84 eV on r²SCAN's structure, has no level in the gap.", "At a charge of 0, it has 6 Te at 3.09 to 3.12 Å, where Bi had 6 Te at 3.05 to 3.25 Å.", "At a charge of +2 it can rearrange, but the best such structure that was found misses being stable by 0.69 eV where it comes nearest: it has 6 Te at 3.00 to 3.15 Å, where Bi had 6 Te at 3.05 to 3.25 Å, and lies 0.5 Å off the site, and 2 Te atoms have moved 0.8 Å off their sites, and two Te have formed a bond of 2.77 Å.", "The defect's own relaxation in HSE06 gained 0.03 eV at +2 and 0.01 eV at 0."], "on DD-RSH-CAM": ["Our DFT code then relaxed the perfect cell and two of the defect's structures in DD-RSH-CAM, on the same lattice but without dispersion forces. The perfect cell's atoms hardly moved. The valence-band top and the gap of 0.70 eV are DD-RSH-CAM's by our DFT code for the crystal's own cell, whose atoms were relaxed likewise, but on a k-mesh and with its symmetry kept. That hardly changed the gap. DD-RSH-CAM's share of exact exchange falls from 100% at short range to 4% at long range, which is the inverse of the crystal's electronic permittivity, and is half way between at 0.4 Å.", "At each structure's end our DFT code searched for a lower electronic state, with the net spin free. The atoms were held in that search, so it can miss a state that is lower only once they have moved. For the states that count it found none more than 0.03 eV lower.", "With r²SCAN+rVV10, VASP also relaxed the states that are stable or nearly so in a larger supercell, of 95 atoms whose images lie 15.2 Å apart, and corrected them likewise. That changed their energies by −0.24 eV at 0. In that cell they and the perfect crystal were last relaxed with four k-points in place of one, which by itself changed their energies by up to 0.20 eV. DD-RSH-CAM wasn't run in that cell, and its energies at those charges are given the same changes. Any other charge takes the change of the nearest one that was repeated.", "The defect is neutral at every Fermi level, with no level found in the gap. No positive state was found to be stable in the gap (though the crossing (+2/0) lies only 0.49 eV inside the valence band). No negative state was found to be stable in the gap.", "Counting from the valence-band top, the study from r²SCAN+rVV10's energies, in HSE06's gap of 0.8 eV, has no level in the gap.", "At a charge of 0, it has 6 Te at 3.08 to 3.12 Å, where Bi had 6 Te at 3.06 to 3.26 Å.", "The defect's own relaxation in DD-RSH-CAM gained 0.01 eV at +2 and 0.01 eV at 0."]}, "run_times": ["HSE06 single point, with a search for lower states, in our DFT code (50 atoms): 705 s on 8 vCPUs (Intel Xeon).", "HSE06 relaxation, with a search for lower states, in our DFT code, 3 runs (50 atoms): 351 to 582 s each on 8 vCPUs (Intel Xeon).", "HSE06 band edges of the host in our DFT code, 2 runs (5 atoms): 8 to 13 s each on 16 vCPUs (AMD EPYC, Intel Xeon).", "HSE06 relaxation of the host's own cell in our DFT code (5 atoms): 56 s on 8 vCPUs (Intel Xeon).", "DD-RSH-CAM single point, with a search for lower states, in our DFT code (50 atoms): 543 s on 8 vCPUs (Intel Xeon).", "DD-RSH-CAM relaxation, with a search for lower states, in our DFT code, 3 runs (50 atoms): 245 to 303 s each on 8 vCPUs (AMD EPYC, Intel Xeon).", "DD-RSH-CAM band edges of the host in our DFT code (5 atoms): 8 s on 16 vCPUs (AMD EPYC).", "DD-RSH-CAM relaxation of the host's own cell in our DFT code (5 atoms): 15 s on 8 vCPUs (AMD EPYC).", "HSE06 single point of a reference in our DFT code, 2 runs (2 atoms): 16 to 20 s each on 8 vCPUs (AMD EPYC).", "r²SCAN+rVV10 single point, with a search for lower states, in our DFT code, 2 runs (50 atoms): 59 to 133 s each on 8 vCPUs (AMD EPYC, Intel Xeon).", "r²SCAN+rVV10 single point of a reference in our DFT code, 2 runs (2 atoms): 6 to 9 s each on 8 vCPUs (Intel Xeon)."]}